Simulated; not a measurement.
{"formula": "HfS2", "space_group": "P-3m1", "property": "a dopant's or impurity's charge states, levels and formation energy", "of": {"defect": "Cl on S's site"}, "series": ["Guests on S's site in HfS2 (P-3m1)", "Cl on S's site in different crystals"], "results": {"r²SCAN+rVV10": {"method": {"name": "r²SCAN+rVV10 supercell at one k-point, searched from several starting structures in PBEsol, corrected for its size, and set against HSE06's band edges, with the energies of the states that are stable or nearly so from a larger supercell of 108 atoms at four k-points", "program": "VASP 6.6.1 for the supercells and the alignment of the band edges, and our DFT code for the host's permittivities, gap in HSE06 and competing phases, with our own scripts for the search, the relaxations and the size correction", "known_error": "As it's run here, 16 levels of single donors were 0.12 eV from measured ones on average, or 39% of their mean depth. It gave no value for 4 more, which may be the harder ones. The tests of the method as it's run here weren't blind: the calculation, and our rules for which values count, were refined after results on those cases had been seen, though nothing was fitted to them. With earlier builds and no larger supercell, a blind test missed our pass mark on 20 donors, whose depths were 0.15 eV from measured ones on average (75% of the mean depth). Formation energies were checked only for 8 interstitial 3d metals in Si, and were 0.43 eV (16%) from measured ones on average, and mostly too low.", "formation_energies": "They are VASP's, all raised by 0.01 eV, which is our DFT code's difference from it on single points at a charge of +1, each with its own elements. That is because VASP's PAW files here are lighter."}, "values": {"host_band_gap_in_HSE06_eV": 1.85, "stable_charges": [1, 0], "further_charges_may_be_stable": true, "transition_levels": [{"charges": "+1/0", "rests_on": "a hydrogen-like model with r²SCAN's band mass", "above_valence_band_eV": 1.83, "below_conduction_band_eV": 0.02, "kind": "shallow donor"}], "formation_energy_with_fermi_level_at_valence_band_top_eV": {"+1": -1.38, "0": 0.45}, "formation_energy_with_fermi_level_in_mid_gap_eV": -0.45, "growth_for_these_energies": {"favours_the_defect": "most", "chemical_potentials_from_elements_at_0_K_eV": {"Cl": -2.28, "S": -1.85}, "in_equilibrium_with": ["solid Hf₅S₈ (structure by analogy)", "solid HfCl₄ from the Materials Project"]}}, "bader_charges": {"method": "Bader's partition of r²SCAN+rVV10's density in our DFT code, on VASP's structures and spins, in units of e. They are usually much smaller than formal charges.", "by_the_cell's_charge": {"+1": {"guest": -0.71, "atom_that_it_replaces": -1.12, "nearest_neighbours": [{"element": "Hf", "count": 3, "mean_charge": 2.26, "in_the_perfect_crystal": 2.25}]}}}, "second_code": {"method": "Our DFT code repeated the stable states in r²SCAN+rVV10 as single points on VASP's structures and spins, with its own PAW files and its own energies of the elements. It then searched each for a lower electronic state, with the spin free and the atoms held. The structures, the band edges, any change in a larger supercell and any hydrogen-like estimate are taken from the first calculation, so those aren't checked.", "formation_energy_from_the_elements_in_mid_gap": {"VASP_eV": -0.9, "dft_eV": -0.88, "difference_as_percent": 1.6}, "search_by_charge": {"+1": "It found no state more than 0.05 eV lower."}}}, "HSE06": {"method": {"name": "HSE06 supercell at one k-point, with the atoms relaxed from where r²SCAN+rVV10 left them after a search in PBEsol, and corrected for its size, with r²SCAN+rVV10's changes of energy in a larger supercell of 108 atoms at four k-points", "program": "Our DFT code, after the semilocal runs in VASP 6.6.1, with our own scripts for the search, the relaxations and the size correction", "known_error": "As it's run here, 19 levels of single donors were 0.10 eV from measured ones on average, or 32% of their mean depth. It gave no value for 1 more, which may be the harder ones. The tests of the method as it's run here weren't blind: the calculation, and our rules for which values count, were refined after results on those cases had been seen, though nothing was fitted to them. With an earlier build of VASP, no larger supercell and the atoms held, a blind test missed our pass mark on 20 donors, whose depths were 0.13 eV from measured ones on average (59% of the mean depth)."}, "values": {"host_band_gap_eV": 1.86, "stable_charges": [1, 0], "further_charges_may_be_stable": true, "transition_levels": [{"charges": "+1/0", "above_valence_band_eV": 1.72, "below_conduction_band_eV": 0.14, "doubt": "One of its states may have a widely spread carrier, so it is less sure"}]}}, "DD-RSH-CAM": {"method": {"name": "DD-RSH-CAM supercell at one k-point, with the atoms relaxed from where r²SCAN+rVV10 left them after a search in PBEsol, and corrected for its size, with r²SCAN+rVV10's changes of energy in a larger supercell of 108 atoms at four k-points", "program": "Our DFT code, after the semilocal runs in VASP 6.6.1, with our own scripts for the search, the relaxations and the size correction", "known_error": "As it's run here, 20 levels of single donors were 0.15 eV from measured ones on average, or 50% of their mean depth, and mostly too deep. The tests of the method as it's run here weren't blind: the calculation, and our rules for which values count, were refined after results on those cases had been seen, though nothing was fitted to them. With an earlier build of VASP, no larger supercell and the atoms held, a blind test missed our pass mark on 17 donors, whose depths were 0.19 eV from measured ones on average (79% of the mean depth)."}, "values": {"stable_charges": null, "transition_levels": null}}}, "agreement": "The functionals r²SCAN+rVV10 and HSE06 agree that this defect can turn positive (a donor level), and that it is stable at a charge of +1 and 0. A level counts here however deep it is, and needn't dope the crystal. Further charges may be stable in each. The defect has no settled list of charges in DD-RSH-CAM. The one level that can be compared is (+1/0): r²SCAN+rVV10 and HSE06 put it 99% and 92% of the way up their gaps, and differ by 7% of the gap. In r²SCAN+rVV10 it is taken as shallow, with a hydrogen-like model's depth. Levels that aren't settled in DD-RSH-CAM are left out of this comparison, and may differ more. These results aren't independent: the hybrids start from r²SCAN+rVV10's structures and spins, or from each other's, and try no other charge, and r²SCAN+rVV10 takes HSE06's band edges.", "formation_energy_from_the_elements_in_mid_gap": {"about": "The guest comes from its element at 0 K, and any atom that it replaces returns to its own, so no compound limits their chemical potentials. The Fermi level is in the middle of HSE06's gap, and each method has its own lowest charge there. The elements have r²SCAN's structures and magnetic orders in each method, but for weak moments and moves worth under 0.05 eV, and any change that r²SCAN found in a larger supercell is added in each. Unless it's noted otherwise, the r²SCAN and rev-vdW-DF2 values are VASP's, shifted by our DFT code's difference from it on single points in r²SCAN. The HSE06 value comes from the same code and supercells as its levels, with no dispersion forces. The rev-vdW-DF2 value comes from single points in VASP on r²SCAN's structures and spins, at each charge within 0.5 eV of the lowest in r²SCAN. HSE06's and rev-vdW-DF2's formation energies haven't been checked against measurements.", "r²SCAN+rVV10": {"program": "VASP, shifted towards our DFT code", "charge": 1, "energy_eV": -0.88}, "HSE06": {"program": "our DFT code", "charge": 1, "energy_eV": -0.69, "by_charge_with_fermi_level_at_valence_band_top_eV": {"+1": -1.62, "0": 0.1}}, "rev-vdW-DF2": {"program": "VASP, shifted towards our DFT code", "charge": 1, "energy_eV": -0.82}, "agreement": {"on_the_sign": "they agree", "spread_eV": 0.19, "spread_as_percent_of_the_mean_size": 24}}, "explaining_quantities": {"about": "These are for the first supercell, and the charges that came out stable, except those whose energy is only an estimate. Each functional relaxes from the last one's structure, and stops once it's predicted to gain under 8 meV more (16 in r²SCAN, after its first step), so distances may be a few hundredths of an Å off its own minimum, or still the last one's. One k-point can split bonds that should be equal, by as much as 6% for a soft centre in a narrow gap, and so a splitting of that size doesn't show a real distortion. A guest's move off its site may be false too. Orbitals are Kohn–Sham ones at the supercell's one k-point, which misses the band edges, and count from that functional's own valence-band top with no correction for the cell's charge, so they aren't transition levels. The nearest atoms needn't all be bonded.", "host_band_edges_on_r²SCAN+rVV10's_structure_with_the_mean_potentials_aligned": {"r²SCAN+rVV10": {"valence_band_top_eV": 0.0, "conduction_band_bottom_eV": 1.35}, "HSE06": {"valence_band_top_eV": -0.3, "conduction_band_bottom_eV": 1.55}}, "host_static_permittivity_in_r²SCAN_principal_values": [5.4, 35.5, 35.5], "r²SCAN+rVV10": {"moments_and_shares": "within VASP's atomic spheres", "nearest_atoms_of_the_replaced_atom_Å": {"Hf": [2.54, 2.54, 2.54]}, "by_charge": {"+1": {"no_atom_moved_in_this_functional": true, "nearest_atoms_Å": {"Hf": [2.67, 2.68, 2.69]}, "guest_off_its_site_Å": 0.01, "largest_move_of_a_host_atom_Å": 0.15, "the_cell's_moment_μB": 0, "highest_filled_orbital": {"eV": -0.3, "percent_on_the_guest": 1}, "lowest_empty_orbital": {"eV": 1.28, "percent_on_the_guest": 0}}}}, "HSE06": {"moments_and_shares": "Hirshfeld's and Voronoi's, in our DFT code", "nearest_atoms_of_the_replaced_atom_Å": {"Hf": [2.54, 2.54, 2.54]}, "by_charge": {"+1": {"no_atom_moved_in_this_functional": true, "nearest_atoms_Å": {"Hf": [2.68, 2.68, 2.7]}, "guest_off_its_site_Å": 0.01, "largest_move_of_a_host_atom_Å": 0.15, "the_cell's_moment_μB": 0, "highest_filled_orbital": {"eV": -0.31, "percent_on_the_guest": 0}, "lowest_empty_orbital": {"eV": 1.79, "percent_on_the_guest": 1}}, "0": {"nearest_atoms_Å": {"Hf": [2.68, 2.69, 2.7]}, "guest_off_its_site_Å": 0.01, "largest_move_of_a_host_atom_Å": 0.15, "the_cell's_moment_μB": 1, "moment_on_the_guest_μB": 0.01, "highest_filled_orbital": {"eV": 1.69, "percent_on_the_guest": 2}, "lowest_empty_orbital": {"eV": 2.09, "percent_on_the_guest": 0}}}}, "DD-RSH-CAM": {"moments_and_shares": "Hirshfeld's and Voronoi's, in our DFT code", "nearest_atoms_of_the_replaced_atom_Å": {"Hf": [2.54, 2.54, 2.54]}, "by_charge": {"+1": {"is_settled": false, "no_atom_moved_in_this_functional": true, "nearest_atoms_Å": {"Hf": [2.68, 2.68, 2.7]}, "guest_off_its_site_Å": 0.01, "largest_move_of_a_host_atom_Å": 0.15, "the_cell's_moment_μB": 0, "highest_filled_orbital": {"eV": -0.32, "percent_on_the_guest": 0}, "lowest_empty_orbital": {"eV": 2.01, "percent_on_the_guest": 2}}, "0": {"is_settled": false, "no_atom_moved_in_this_functional": true, "nearest_atoms_Å": {"Hf": [2.68, 2.69, 2.7]}, "guest_off_its_site_Å": 0.01, "largest_move_of_a_host_atom_Å": 0.16, "the_cell's_moment_μB": 1, "moment_on_the_guest_μB": 0.01, "highest_filled_orbital": {"eV": 1.67, "percent_on_the_guest": 1}, "lowest_empty_orbital": {"eV": 2.3, "percent_on_the_guest": 0}}}}}, "structure": {"host": {"relaxed_in": "r²SCAN+rVV10", "relaxed_by": "our DFT code", "cell": {"a": 3.63, "c": 5.88}, "sites": [["Hf", "1a", 0, 0, 0], ["S", "2d", "1/3", "2/3", 0.2446]], "starting_structure": "a calculated one from the Materials Project"}, "defect_in_r²SCAN+rVV10": {"supercell_vectors_Å": [[10.891, 0.0, 0.0], [5.446, 9.432, 0.0], [0.0, 0.0, 11.76]], "the_16_nearest_atoms_from_the_guest_by_charge_Å": {"+1": [["Hf", 0.0, -2.19, -1.53], ["Hf", -1.9, 1.1, -1.53], ["Hf", 1.92, 1.11, -1.53], ["S", 0.01, 2.08, -2.85], ["S", 1.8, -1.03, -2.85], ["S", -1.8, -1.04, -2.86], ["S", -1.79, -3.11, -0.01], ["S", -3.59, 0.0, 0.0], ["S", 1.79, -3.12, -0.01], ["S", -1.81, 3.11, -0.01], ["S", 3.6, 0.01, 0.0], ["S", 1.81, 3.11, 0.0], ["S", -1.81, -1.05, 3.03], ["S", 0.0, 2.1, 3.03], ["S", 1.82, -1.05, 3.03], ["Hf", 3.64, -2.1, -1.44]]}}}, "notes": {"on all the methods": ["Charges from +1 to −1 were calculated, in a supercell of 54 atoms whose images lie 10.9 Å apart. There, at one mean-value k-point, away from Γ, VASP relaxed 18 defect structures with PBEsol, and then, with r²SCAN+rVV10, the best at each charge that the defect held. A relaxation stops, often at its first step in the second functional, once it is predicted to gain under 4 meV more in the first or 8 meV in the second (16 after its first step), and that gain is counted. One that runs out of steps may have up to 50 meV left. The size correction (after Kumagai and Oba) uses a static permittivity of 5 to 36 by axis. Of the structures in PBEsol, 8 began from random distortions, at charges of +1 and 0. Where PBEsol left other forms near the best there, the lowest few were relaxed in r²SCAN+rVV10 too. That stage found no clearly lower state that is counted.", "Every value leaves out spin–orbit coupling, which in r²SCAN+rVV10 hardly changes the host's gap.", "The host was relaxed with its symmetry kept. On a coarser k-mesh that both codes took, VASP's gap with the supercell's PAW files differs from our DFT code's in HSE06 by −0.019 eV (−1.0%), and in DD-RSH-CAM by −0.070 eV (−3.4%). The conduction-band bottom is set by our DFT code's gap, so depths below it from VASP's cells would change by as much against VASP's own.", "DD-RSH-CAM's share of exact exchange comes from the electronic permittivity in r²SCAN, and wasn't made self-consistent. Fitted to the screening in the random-phase approximation on r²SCAN's bands, its inverse range is 1.31 Å⁻¹.", "The search can still miss a lower structure. In 91 settled defects of a random sample, twelve further random starting structures at each charge that they held lowered the least energy at some Fermi level by over 0.1 eV in 11, in r²SCAN's first supercell. The median of those falls was 0.4 eV (17% of the gap), and the largest 1.9 eV. Counting unstable charges too, 27 of 424 states fell by over 0.1 eV. This record's values include no such further random structures.", "To scale any error here, 0.1 eV is 5.4% of this crystal's gap in HSE06. The tests and other runs of ours that the methods' notes cite mostly used earlier builds of the programs."], "on r²SCAN+rVV10": ["Aligned by the mean electrostatic potential, HSE06's valence-band top lies 0.30 eV below r²SCAN+rVV10's, and its conduction-band bottom 0.20 eV above r²SCAN+rVV10's, whose gap is 1.35 eV with the supercell's settings. Unless it is said below, a deep level stays put while those edges move, so its depth changes by that edge's shift.", "With r²SCAN+rVV10, VASP also relaxed the states that are stable or nearly so in a larger supercell, of 108 atoms whose images lie 13.9 Å apart, and corrected them likewise. That changed their energies by −0.07 eV at +1 and −0.09 eV at 0. In that cell they and the perfect crystal were last relaxed with four k-points in place of one, which by itself changed their energies by up to 0.01 eV, except that a state with a trapped or a widely spread carrier kept one, and takes that change from a state without it. The results include those changes, while the structures are the first cell's. Any other charge takes the change of the nearest one that was repeated. Counting from the valence-band top, the first cell alone gave (+1/0) shallow, about 0.024 eV from the conduction-band bottom by a hydrogen-like model.", "The level (+1/0) is shallow: no deeper state of its electron was found by a search that began in PBEsol, and a hydrogen-like model with a calculated band mass of 0.63 free-electron masses binds it by roughly 0.024 eV.", "At a charge of +1, it has 3 Hf at 2.68 Å, where S had 3 Hf at 2.54 Å.", "At a charge of −1 the extra electrons spread widely from each of the search's usual starting structures that settled in PBEsol, whose conduction band lies too low. So four distorted starting structures were relaxed again at a k-point where that band lies 0.26 eV higher. None gave a settled structure with those electrons localised in the gap. A DX centre isn't ruled out.", "Cl₂ is taken as no richer than at 1000 K and 1 bar, and all else is at 0 K. With the Fermi level less than 1.38 eV above the valence-band top its energy is below zero, so it would form until it had pushed the Fermi level back.", "The chemical potentials rest on energies at 0 K in r²SCAN+rVV10, by our DFT code, of the elements, the host and any competing phases, each relaxed within its symmetry and searched for lower magnetic states in small cells. Those phases were picked from lists of known and predicted crystals by earlier calculations and learned potentials' estimates, so one may have been missed. Unmeasured cells that seem to be only the host with a little of the guest weren't counted.", "The potentials depend on a compound of which our lists have no measured structure. If it isn't really so stable, the defect would usually cost less.", "Only the nearest neighbours are listed, so longer bonds may be left out."], "on HSE06": ["Our DFT code then relaxed the perfect cell and two of the defect's structures in HSE06, on the same lattice but without dispersion forces. The perfect cell's atoms moved by up to 0.01 Å, which gained 0.01 eV, and the defect's structures were given the same moves beforehand. The valence-band top and the gap of 1.86 eV are HSE06's by our DFT code for the crystal's own cell, whose atoms were relaxed likewise, but on a k-mesh and with its symmetry kept. That widened the gap by 0.01 eV.", "A carrier is widely spread in the hybrid. Such an electron's level is less sure.", "At each structure's end our DFT code searched for a lower electronic state, with the net spin free. The atoms were held in that search, so it can miss a state that is lower only once they have moved. For the states that count it found none more than 0.03 eV lower.", "With r²SCAN+rVV10, VASP also relaxed the states that are stable or nearly so in a larger supercell, of 108 atoms whose images lie 13.9 Å apart, and corrected them likewise. That changed their energies by −0.07 eV at +1 and −0.09 eV at 0. In that cell they and the perfect crystal were last relaxed with four k-points in place of one, which by itself changed their energies by up to 0.01 eV, except that a state with a trapped or a widely spread carrier kept one, and takes that change from a state without it. HSE06 wasn't run in that cell, and its energies at those charges are given the same changes. Any other charge takes the change of the nearest one that was repeated.", "As the Fermi level rises through the gap, the defect's charge goes from +1 to 0. (+1/0) lies 1.72 eV above the valence-band top and 0.14 eV below the conduction-band bottom. No negative state was found to be stable in the gap.", "Counting from the valence-band top, the study from r²SCAN+rVV10's energies, in HSE06's gap of 1.85 eV on r²SCAN's structure, has (+1/0) shallow, about 0.024 eV from the conduction-band bottom by a hydrogen-like model.", "At a charge of +1, it has 3 Hf at 2.68 Å, where S had 3 Hf at 2.55 Å. At a charge of 0, with one unpaired electron, it has 3 Hf at 2.69 Å, where S had 3 Hf at 2.55 Å.", "The defect's own relaxation in HSE06 gained 0.00 eV at +1 and 0.00 eV at 0. At a charge of 0 a carrier has a wide orbital, which in so small a cell gains up to 0.11 eV too much by exchange with itself, so it may be bound that much less.", "At a charge of −1 the extra electrons spread widely from each of the search's usual starting structures that settled in PBEsol, whose conduction band lies too low. So four distorted starting structures were relaxed again at a k-point where that band lies 0.26 eV higher. None gave a settled structure with those electrons localised in the gap. A DX centre isn't ruled out.", "Only the nearest neighbours are listed, so longer bonds may be left out."], "on DD-RSH-CAM": ["Our DFT code then relaxed the perfect cell and two of the defect's structures in DD-RSH-CAM, on the same lattice but without dispersion forces. The perfect cell's atoms moved by up to 0.01 Å, which gained 0.02 eV, and the defect's structures were given the same moves beforehand. The valence-band top and the gap of 2.07 eV are DD-RSH-CAM's by our DFT code for the crystal's own cell, whose atoms were relaxed likewise, but on a k-mesh and with its symmetry kept. That hardly changed the gap. DD-RSH-CAM's share of exact exchange falls from 100% at short range to 13% at long range, which is the inverse of the crystal's electronic permittivity, and is half way between at 0.4 Å. Where a band edge is made of d levels whose shell isn't full, DD-RSH-CAM's gap can be far too wide: by 1 to 3 eV in the monoxides from MnO to NiO (Liu et al., 2020, J. Phys.: Condens. Matter 32, 015502). In our tests it is 0.7 eV too wide in TiO₂, whose shell is empty, and in LiCoO₂, whose cobalt has no moment, it is 6.5 eV where HSE06 gives 4.2.", "At each structure's end our DFT code searched for a lower electronic state, with the net spin free. The atoms were held in that search, so it can miss a state that is lower only once they have moved. For the states that count it found none more than 0.03 eV lower.", "With r²SCAN+rVV10, VASP also relaxed the states that are stable or nearly so in a larger supercell, of 108 atoms whose images lie 13.9 Å apart, and corrected them likewise. That changed their energies by −0.07 eV at +1 and −0.09 eV at 0. In that cell they and the perfect crystal were last relaxed with four k-points in place of one, which by itself changed their energies by up to 0.01 eV, except that a state with a trapped or a widely spread carrier kept one, and takes that change from a state without it. DD-RSH-CAM wasn't run in that cell, and its energies at those charges are given the same changes. Any other charge takes the change of the nearest one that was repeated.", "Its levels in DD-RSH-CAM aren't settled, since at a charge of 0 a carrier has a wide orbital, which in so small a cell gains up to 0.2 eV too much by exchange with itself.", "Counting from the valence-band top, the study from r²SCAN+rVV10's energies, in HSE06's gap of 1.9 eV, has (+1/0) shallow, about 0.024 eV from the conduction-band bottom by a hydrogen-like model.", "These further numbers aren't settled. By DD-RSH-CAM's own states, at +1 and 0, (+1/0) lies 0.25 eV below the conduction-band bottom. The energy of so spread an electron depends on the cell. At its one k-point, the perfect crystal's lowest empty level lies 0.25 eV above the conduction-band bottom, and the electron gains up to 0.23 eV by exchange with itself."]}, "run_times": ["HSE06 single point, with a search for lower states, in our DFT code (54 atoms): 422 s on 8 vCPUs (AMD EPYC).", "HSE06 relaxation, with a search for lower states, in our DFT code, 3 runs (54 atoms): 241 to 4,098 s each on 8 vCPUs (Intel Xeon).", "HSE06 band edges of the host in our DFT code, 2 runs (3 atoms): 14 to 30 s each on 16 vCPUs (Intel Xeon).", "HSE06 relaxation of the host's own cell in our DFT code (3 atoms): 13 s on 8 vCPUs (Intel Xeon).", "DD-RSH-CAM single point, with a search for lower states, in our DFT code (54 atoms): 609 s on 8 vCPUs (Intel Xeon).", "DD-RSH-CAM relaxation, with a search for lower states, in our DFT code, 3 runs (54 atoms): 622 to 4,438 s each on 8 vCPUs (Intel Xeon).", "DD-RSH-CAM band edges of the host in our DFT code, 2 runs (3 atoms): 13 to 16 s each on 16 vCPUs (AMD EPYC, Intel Xeon).", "DD-RSH-CAM relaxation of the host's own cell in our DFT code (3 atoms): 11 s on 8 vCPUs (AMD EPYC).", "HSE06 single point of a reference in our DFT code, 2 runs (2 to 32 atoms): 5 to 67 s each on 8 vCPUs (AMD EPYC).", "r²SCAN+rVV10 single point, with a search for lower states, in our DFT code, 2 runs (54 atoms): 94 to 129 s each on 8 vCPUs (Intel Xeon).", "r²SCAN+rVV10 single point of a reference in our DFT code, 2 runs (2 to 32 atoms): 5 to 8 s each on 8 vCPUs (Intel Xeon)."]}